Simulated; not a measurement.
{"formula": "Ba2InTiSe5", "space_group": "Cmc2_1", "property": "Bader charges", "method": {"name": "r²SCAN+rVV10, with Bader's analysis of the density", "program": "our DFT code", "known_error": "In our tests on over 100 crystals, our DFT code's and VASP's mean charges of an element differed by 0.01 e in the median, and by about 0.3 e at most, in perchlorates, where our DFT code's match a calculation with all the electrons."}, "notes": ["Sites are numbered by element in the order of the structure's list, and are given only where an element's atoms differ by 0.05 e or more.", "A Bader charge is not an oxidation state: in a salt it's usually smaller, and in an alloy it also counts how the atoms share the space.", "Our own script averages the atoms' charges, and gives any maximum of the density on a bond between two like atoms of a non-metal or metalloid to those atoms.", "The remaining notes are on the crystal's structure and ground state.", "Without a U, the gap in r²SCAN+rVV10 of a compound with moments on an open d shell can be several times too narrow.", "r²SCAN+rVV10 can choose the wrong magnetic order, or give one to a crystal that really has none."], "caution": "The crystal's structure or ground state is in some doubt; see the notes after the results.", "structure": {"cell": {"a": 4.195, "b": 18.437, "c": 13.104}, "sites": [["Ba", "4a", 0, 0.1204, 0], ["Ba", "4a", 0, 0.1379, 0.3834], ["In", "4a", 0, 0.4454, 0.2468], ["Ti", "4a", 0, 0.2149, 0.67], ["Se", "4a", 0, 0.0556, 0.6317], ["Se", "4a", 0, 0.2913, 0.0462], ["Se", "4a", 0, 0.3085, 0.3093], ["Se", "4a", 0, 0.3485, 0.6873], ["Se", "4a", 0, 0.4945, 0.9192]], "relaxed_in": "r²SCAN+rVV10", "starting_structure": "a calculated one from the Alexandria database"}, "values": {"mean_charges_e": {"Ba": 1.45, "In": 1.11, "Ti": 1.6, "Se": -1.12}, "charges_of_unlike_sites_e": {"Se1": -0.91, "Se2": -1.22, "Se3": -1.19, "Se4": -1.22, "Se5": -1.08}, "mean_basin_volumes_Å3": {"Ba": 26.6, "In": 19.7, "Ti": 11.9, "Se": 33.7}}, "ground_state": {"method": "r²SCAN+rVV10", "program": "our DFT code", "energy_above_hull_meV_per_atom": 31, "magnetic_order": "antiferromagnetic", "kind_of_order_is_decided_in_this_method": false}, "notes_on_the_results": {"notes": ["The remaining notes are on the crystal's structure and ground state.", "The magnetic order is undecided, since the lowest states are too close to rank with confidence."]}, "run_times": {"this_property": ["Our DFT code, r²SCAN+rVV10 single point with Bader charges (18 atoms, 80 k-points, spin-polarised): 2.2 min on 16 vCPUs (AMD EPYC)."]}}